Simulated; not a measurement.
{"property": "hyperfine couplings of a paramagnetic defect, as ESR and ENDOR would see them", "host": "Hf₀.₅Zr₀.₅O₂ in hafnia's polar orthorhombic form, with Hf and Zr in alternate (001) planes", "formula": "HfZrO4", "defect": "C on a site of O next to Sr on a site of Hf", "symbol": "C_O–Sr_Hf", "charge": -1, "spin_S": "1/2", "lies_on": "site 2 of O's 4 kinds (2 Hf and 1 Zr at a mean 2.11 Å in the crystal)", "method": "Every coupling is calculated by DFT, and not measured, in the plane-wave PAW program VASP 6.6.1 (a patched build), with the tensors as in Szász, Hornos, Marsman and Gali (Phys. Rev. B 88, 075202). Each is under its method's name: the screened hybrid HSE06; DD-PBE0, an unscreened hybrid with a share of 1/ε∞ = 0.205 of exact exchange (with ε∞ from r²SCAN in our DFT code); the meta-GGA r²SCAN; or the GGA PBEsol. With less exact exchange a trapped carrier tends to spread further. The cell has 144 sites, on r²SCAN's lattice from our DFT code, with the Γ point alone, a cutoff of 400 eV and the PAW files C, Hf_sv, O, Sr_sv_GW and Zr_sv_GW. The starting structure and the spin came from an earlier search over sites, shapes and spins, in r²SCAN and HSE06 in our DFT code. HSE06 relaxed it at that spin, aiming at forces under 0.05 eV/Å. Each method was then made self-consistent at that one structure and spin, from HSE06's orbitals. The contact term includes VASP's perturbative term for the core's polarisation at C and O, which VASP finds with a GGA's potential in every method. It leaves out the frozen core's polarisation at Hf, Sr and Zr. No quadrupole coupling is given for Hf, as the field gradient there depends too much on the PAW file or on spin–orbit coupling. The calculation is scalar-relativistic, with no spin–orbit coupling, and so has no g shift and no orbital term. It has no vibrations either. Nuclear spins, moments and abundances are from EasySpin's table, after Stone (IAEA INDC(NDS)-0658 and 0650).", "lab_check": "For nuclei other than transition-metal guests' own, the method passed its check against 73 measured couplings of 45 centres: HSE06's median error in a coupling's size was 7%, with 65 within 30%. DD-PBE0's was 7%, r²SCAN's 10% and PBEsol's 19%. HSE06's median error in 16 measured quadrupole couplings' sizes was 8%, and 58 of 71 centres had the point group of their source's model. Signs weren't checked, and many of the measured values were read from abstracts or from others' tables. Another 8 measured centres have no finished calculation.", "known_error": "In tests in HSE06 on a few centres, the largest coupling of the atom with the most spin changed by up to 7% in a cell twice as large (5 centres, in SiC, AlN, Si₃N₄ and HfO₂), by up to 3% with a higher cutoff and finer grids (9 centres), and by under 1% when relaxed further (10). In the first two of those tests, weaker couplings changed by up to 11% and 6%. All of those were at the Γ point. For five more centres in smaller cells of InGaZnO₄, In₂O₃ and ZnO, three of them at a mean-value point, the higher cutoff and finer grids changed none by over 4%. In narrower gaps the spin reaches further, and the errors are larger: for Se⁺ in Si, in PBEsol, 512 sites on a mesh changed the nearest Si's coupling by about 20%, and a weaker one by over a factor of two. Each PAW file was tested on a few small radicals or free ions, against all-electron X2C in PySCF in the same functional, with the coupling's operator by our own code. Each isotope below has VASP's error in a for the worst test with s-like spin, and for the worst with pure p or d spin, whose a comes from polarisation alone, where there was such a test. Those errors are percentages of the all-electron HSE06 value, and a positive one lies on the side away from zero. With p or d spin, much of r²SCAN's and PBEsol's difference from HSE06 in a is this error in the core's treatment, so b and the atoms' spins compare the functionals more fairly. The field gradients weren't tested in that way. Quadrupole couplings of B, Zn, Ga, Ge and In may be somewhat off. Searching 61 defects again, with three times the random moves, found a lower state at 7 of their 183 stable charges (4%).", "definitions": "Couplings are for H = S·A·I, with the state's whole spin S, and include the sign of the isotope's magnetic moment. The isotropic part a is the contact term. The axial part b is half of the dipolar principal value of largest size, so an axial tensor has a + 2b along its axis and a − b across it. At g = 2, 28.0 MHz splits a line by 1 mT. Vzz is the electric field gradient's principal value of largest size, and η is |Vxx − Vyy|/|Vzz|. In the methods other than HSE06, b and Vzz are from the principal values whose axes lie nearest to HSE06's. An atom's spin is the net spin, in electrons, of all the space that is nearer to it than to any other atom, so a vacancy's is shared among its neighbours. The parts by angular momentum are those within its PAW sphere, which misses much of a diffuse orbital and can take in some of a neighbour's. Places are in Å from the defect's middle. They and the axes are in the Cartesian frame of the primitive cell below. A small v is a vacancy.", "notes": ["A small a of Zr is rough, and wasn't used in finding the point group. The couplings were calculated with VASP's fine grid doubled. "], "structure_in_HSE06": {"in_words": "One Sr lies 0.31 Å from a 7-fold site of Hf, with 7 O at 2.36 to 3.06 Å and 1 C at 2.61 Å. One C lies 0.90 Å from a 3-fold site of O, with 1 O at 1.45 Å, 1 Zr at 2.17 Å, 2 Hf at 2.17 to 2.86 Å and 1 Sr at 2.61 Å. Those two atoms are 2.61 Å apart. Of the host's other atoms, these have drawn together: Hf–O from 3.28 to 2.39 Å.", "atoms_as_element_x_y_z_spin": ["Sr 0.50 -1.15 0.37 0.01", "C -0.50 1.15 -0.37 0.70", "O -0.82 2.48 -0.83 0.09", "Hf -2.36 1.09 0.75 0.02", "Zr 0.42 1.33 -2.33 0.00", "O -0.87 -2.47 1.76 0.00", "O 2.53 -0.25 -0.47 0.00", "O 1.24 -0.32 2.53 0.00", "O -1.05 -2.51 -0.96 0.00", "O 1.84 -2.85 -0.93 0.00", "O 1.94 -2.79 1.75 0.00", "O 1.76 2.35 -0.91 0.03", "O -0.81 2.74 1.73 0.03", "O -1.39 0.28 -2.92 0.03", "O -2.84 -0.49 -0.36 0.02", "Hf 0.69 3.61 0.44 0.02"]}, "spin_on_all_atoms_by_element": {"HSE06": {"C": 0.7, "Hf": 0.04, "O": 0.23, "Sr": 0.01, "Zr": 0.02}, "DD-PBE0": {"C": 0.7, "Hf": 0.04, "O": 0.24, "Sr": 0.01, "Zr": 0.02}, "r²SCAN": {"C": 0.7, "Hf": 0.04, "O": 0.24, "Sr": 0.01, "Zr": 0.02}, "PBEsol": {"C": 0.64, "Hf": 0.05, "O": 0.27, "Sr": 0.01, "Zr": 0.03}}, "isotopes": {"¹³C": {"I": "1/2", "γ/2π_MHz/T": 10.708, "natural_abundance_percent": 1.07, "tests_on_radicals": {"with s-like spin": {"all_electron_a_in_HSE06_MHz": 288, "VASP's_error_percent": {"HSE06": 1, "r²SCAN": 9, "PBEsol": 5}}, "with pure p spin": {"all_electron_a_in_HSE06_MHz": 83.2, "VASP's_error_percent": {"HSE06": 5, "r²SCAN": 40, "PBEsol": 19}}, "VASP's_error_in_b_in_HSE06_percent": 3}}, "⁸⁷Sr": {"I": "9/2", "γ/2π_MHz/T": -1.851, "Q_barn": 0.305, "natural_abundance_percent": 7.0, "tests_on_radicals": {"with s-like spin": {"all_electron_a_in_HSE06_MHz": -405, "VASP's_error_percent": {"HSE06": -2, "r²SCAN": 24, "PBEsol": -1}}, "VASP's_error_in_b_in_HSE06_percent": 8}}, "¹⁷O": {"I": "5/2", "γ/2π_MHz/T": -5.774, "Q_barn": -0.0256, "natural_abundance_percent": 0.038, "tests_on_radicals": {"with s-like spin": {"all_electron_a_in_HSE06_MHz": -275, "VASP's_error_percent": {"HSE06": 3, "r²SCAN": 15, "PBEsol": 6}}, "with pure p spin": {"all_electron_a_in_HSE06_MHz": -58.8, "VASP's_error_percent": {"HSE06": 5, "r²SCAN": 69, "PBEsol": 19}}, "VASP's_error_in_b_in_HSE06_percent": 2}}, "¹⁷⁷Hf": {"I": "7/2", "γ/2π_MHz/T": 1.728, "Q_barn": 3.37, "natural_abundance_percent": 18.6, "tests_on_radicals": {"with pure d spin": "none", "with s-like spin": {"all_electron_a_in_HSE06_MHz": 511, "VASP's_error_percent": {"HSE06": 10, "r²SCAN": 10, "PBEsol": 12}}, "VASP's_error_in_b_in_HSE06_percent": -7}}, "⁹¹Zr": {"I": "5/2", "γ/2π_MHz/T": -3.975, "Q_barn": -0.176, "natural_abundance_percent": 11.22, "tests_on_radicals": {"with pure d spin": {"all_electron_a_in_HSE06_MHz": 241, "VASP's_error_percent": {"HSE06": 16, "r²SCAN": 58}}, "with s-like spin": {"all_electron_a_in_HSE06_MHz": -255, "VASP's_error_percent": {"HSE06": -12, "r²SCAN": -9, "PBEsol": -10}}, "VASP's_error_in_b_in_HSE06_percent": 0}}}, "about_the_shells": "No symmetry was imposed on the runs. The approximate point group has those of the crystal's operations that keep the nearby atoms within 0.07 Å (0.2 Å in a flexible network, if its bonds match), and the main spins and their couplings within 15%, in HSE06 or on a mesh if one was run. Spins and tensors are averaged over it, since the supercell and its k-point often have less symmetry than the defect. Where they split like nuclei by more than that, the group found is too low. A shell is the nuclei of one element that lie about as far from the defect's middle and whose principal values match within about 5% of the largest, by symmetry or by chance. Its values are their mean, and its place, neighbours and axis are those of one of them. Only the defect's own atoms, those with the most spin and the most strongly coupled are given, and none that lies nearly as close to the defect's image in the next cell. The values are for one frozen structure, whose spin can be gathered on fewer atoms than ESR finds. A real centre that hops or tunnels between like distortions shows their average, and one on another of the host's sites may differ.", "approximate_point_group": "C1", "shells": [{"nucleus": "¹³C", "count": 1, "role": "the defect's own and the one with the most spin in HSE06", "place_Å": "-0.50 1.15 -0.37", "neighbours": "1 O at 1.45 Å, 1 Zr at 2.17 Å, 2 Hf at 2.17 to 2.86 Å and 1 Sr at 2.61 Å", "spin_on_each_atom": {"HSE06": 0.704, "DD-PBE0": 0.696, "r²SCAN": 0.697, "PBEsol": 0.64}, "spin_in_its_sphere_in_HSE06": {"s": 0.021, "p": 0.348}, "isotropic_a_MHz": {"HSE06": 66.5, "DD-PBE0": 63.3, "r²SCAN": 130, "PBEsol": 50.6}, "core's_part_of_a_in_HSE06_MHz": -73.8, "axial_b_MHz": {"HSE06": 64.3, "DD-PBE0": 63.8, "r²SCAN": 66.3, "PBEsol": 57.9}, "principal_values_in_HSE06_MHz": [195, 5.74, -1.25], "axis_of_b_in_HSE06": "0.73 0.33 0.60"}, {"nucleus": "⁸⁷Sr", "count": 1, "role": "the defect's own", "place_Å": "0.50 -1.15 0.37", "from_the_nearest_atom_with_the_most_spin_Å": 2.61, "neighbours": "7 O at 2.36 to 3.06 Å and 1 C at 2.61 Å", "spin_on_each_atom": {"HSE06": 0.009, "DD-PBE0": 0.009, "r²SCAN": 0.007, "PBEsol": 0.011}, "spin_in_its_sphere_in_HSE06": {"s": -0.002, "d": 0.005, "f": 0.001}, "isotropic_a_MHz": {"HSE06": 3.62, "DD-PBE0": 3.52, "r²SCAN": 4.9, "PBEsol": 2.47}, "axial_b_MHz": {"HSE06": -0.71, "DD-PBE0": -0.71, "r²SCAN": -0.78, "PBEsol": -0.63}, "principal_values_in_HSE06_MHz": [4.71, 3.95, 2.19], "axis_of_b_in_HSE06": "0.34 0.82 0.46", "quadrupole_coupling_eQVzz/h_MHz": {"HSE06": -61.8, "DD-PBE0": -61.7, "r²SCAN": -62.7, "PBEsol": -59.6}, "η_in_HSE06": 0.68}, {"nucleus": "¹⁷O", "count": 1, "place_Å": "-0.82 2.48 -0.83", "from_the_nearest_atom_with_the_most_spin_Å": 1.45, "neighbours": "1 C at 1.45 Å, 2 Zr at 2.27 to 2.28 Å and 2 Hf at 2.28 to 2.60 Å", "spin_on_each_atom": {"HSE06": 0.086, "DD-PBE0": 0.087, "r²SCAN": 0.087, "PBEsol": 0.089}, "spin_in_its_sphere_in_HSE06": {"s": 0.001, "p": 0.055}, "isotropic_a_MHz": {"HSE06": -9.63, "DD-PBE0": -8.79, "r²SCAN": -21.3, "PBEsol": -3.61}, "core's_part_of_a_in_HSE06_MHz": 10.5, "axial_b_MHz": {"HSE06": -14.0, "DD-PBE0": -14.0, "r²SCAN": -13.0, "PBEsol": -13.9}, "principal_values_in_HSE06_MHz": [-37.5, 5.26, 3.39], "axis_of_b_in_HSE06": "0.74 0.39 0.55", "quadrupole_coupling_eQVzz/h_MHz": {"HSE06": -6.97, "DD-PBE0": -6.93, "r²SCAN": -6.99, "PBEsol": -6.46}, "η_in_HSE06": 0.41}, {"nucleus": "¹⁷O", "count": 1, "place_Å": "1.76 2.35 -0.91", "from_the_nearest_atom_with_the_most_spin_Å": 2.62, "neighbours": "2 Hf at 2.13 to 2.28 Å and 2 Zr at 2.18 to 2.20 Å", "spin_on_each_atom": {"HSE06": 0.028, "DD-PBE0": 0.029, "r²SCAN": 0.03, "PBEsol": 0.033}, "spin_in_its_sphere_in_HSE06": {"s": 0.002, "p": 0.02}, "isotropic_a_MHz": {"HSE06": -14.7, "DD-PBE0": -14.4, "r²SCAN": -15.9, "PBEsol": -13.2}, "core's_part_of_a_in_HSE06_MHz": 3.22, "axial_b_MHz": {"HSE06": -4.3, "DD-PBE0": -4.37, "r²SCAN": -4.68, "PBEsol": -4.84}, "principal_values_in_HSE06_MHz": [-23.3, -10.6, -10.3], "axis_of_b_in_HSE06": "0.65 0.66 -0.38", "quadrupole_coupling_eQVzz/h_MHz": {"HSE06": -1.32, "DD-PBE0": -1.32, "r²SCAN": -1.35, "PBEsol": -1.28}, "η_in_HSE06": 0.81}, {"nucleus": "¹⁷O", "count": 1, "place_Å": "-0.81 2.74 1.73", "from_the_nearest_atom_with_the_most_spin_Å": 2.65, "neighbours": "2 Hf at 2.16 to 2.46 Å and 2 Zr at 2.18 to 2.19 Å", "spin_on_each_atom": {"HSE06": 0.029, "DD-PBE0": 0.03, "r²SCAN": 0.03, "PBEsol": 0.034}, "spin_in_its_sphere_in_HSE06": {"s": 0.002, "p": 0.02}, "isotropic_a_MHz": {"HSE06": -14.4, "DD-PBE0": -14.1, "r²SCAN": -15.5, "PBEsol": -13.0}, "core's_part_of_a_in_HSE06_MHz": 3.31, "axial_b_MHz": {"HSE06": -4.38, "DD-PBE0": -4.43, "r²SCAN": -4.67, "PBEsol": -4.74}, "principal_values_in_HSE06_MHz": [-23.1, -10.1, -9.84], "axis_of_b_in_HSE06": "-0.20 0.79 0.58", "quadrupole_coupling_eQVzz/h_MHz": {"HSE06": 1.22, "DD-PBE0": 1.19, "r²SCAN": 1.17, "PBEsol": 1.05}, "η_in_HSE06": 0.54}, {"nucleus": "¹⁷O", "count": 1, "place_Å": "-1.39 0.28 -2.92", "from_the_nearest_atom_with_the_most_spin_Å": 2.83, "neighbours": "2 Zr at 2.05 to 2.18 Å and 1 Hf at 2.12 Å", "spin_on_each_atom": {"HSE06": 0.026, "DD-PBE0": 0.026, "r²SCAN": 0.027, "PBEsol": 0.029}, "spin_in_its_sphere_in_HSE06": {"s": 0.002, "p": 0.017}, "isotropic_a_MHz": {"HSE06": -12.9, "DD-PBE0": -12.6, "r²SCAN": -14.5, "PBEsol": -11.5}, "core's_part_of_a_in_HSE06_MHz": 2.66, "axial_b_MHz": {"HSE06": -3.64, "DD-PBE0": -3.68, "r²SCAN": -3.93, "PBEsol": -3.89}, "principal_values_in_HSE06_MHz": [-20.2, -9.33, -9.16], "axis_of_b_in_HSE06": "0.17 0.15 0.97", "quadrupole_coupling_eQVzz/h_MHz": {"HSE06": 2.03, "DD-PBE0": 1.98, "r²SCAN": 1.86, "PBEsol": 1.74}, "η_in_HSE06": 0.29}, {"nucleus": "¹⁷⁷Hf", "count": 1, "place_Å": "-2.36 1.09 0.75", "from_the_nearest_atom_with_the_most_spin_Å": 2.17, "neighbours": "7 O at 1.99 to 2.60 Å and 1 C at 2.17 Å", "spin_on_each_atom": {"HSE06": 0.017, "DD-PBE0": 0.018, "r²SCAN": 0.015, "PBEsol": 0.021}, "spin_in_its_sphere_in_HSE06": {"p": 0.001, "d": 0.012}, "isotropic_a_MHz": {"HSE06": 7.21, "DD-PBE0": 7.7, "r²SCAN": 3.97, "PBEsol": 9.76}, "axial_b_MHz": {"HSE06": 3.36, "DD-PBE0": 3.39, "r²SCAN": 3.34, "PBEsol": 3.48}, "principal_values_in_HSE06_MHz": [13.9, 4.6, 3.11], "axis_of_b_in_HSE06": "-0.45 0.17 0.88"}, {"nucleus": "⁹¹Zr", "count": 1, "place_Å": "-2.32 3.66 -2.09", "from_the_nearest_atom_with_the_most_spin_Å": 3.55, "neighbours": "7 O at 2.05 to 2.30 Å", "spin_on_each_atom": {"HSE06": 0.008, "DD-PBE0": 0.008, "r²SCAN": 0.009, "PBEsol": 0.01}, "spin_in_its_sphere_in_HSE06": {"s": 0.001, "p": 0.001, "d": 0.005}, "isotropic_a_MHz": {"HSE06": -5.49, "DD-PBE0": -5.99, "r²SCAN": -5.06, "PBEsol": -4.78}, "axial_b_MHz": {"HSE06": -1.28, "DD-PBE0": -1.31, "r²SCAN": -1.3, "PBEsol": -1.53}, "principal_values_in_HSE06_MHz": [-8.05, -4.35, -4.06], "axis_of_b_in_HSE06": "-0.44 0.79 -0.43", "quadrupole_coupling_eQVzz/h_MHz": {"HSE06": -29.1, "DD-PBE0": -29.1, "r²SCAN": -28.5, "PBEsol": -28.9}, "η_in_HSE06": 0.83}], "agreement_between_methods": {"about": "Each is against HSE06. The overlap is 1 − Σ|s − s′|/Σ(|s| + |s′|) over all atoms, and is 1 where their spins are the same. The counts and the mean are over the shells above that have a principal value of 5 MHz or more in HSE06, and the mean is of the changes' sizes, in the principal value whose axis lies nearest to that of HSE06's largest. DD-PBE0 has nearly HSE06's share of exact exchange in this host, so their agreement is little test.", "DD-PBE0": {"overlap_of_the_atoms'_spins": 0.99, "shells_with_the_same_sign_of_a": "7 of 7", "same_strongest_shell": true, "mean_change_in_the_largest_principal_value_percent": 2}, "r²SCAN": {"overlap_of_the_atoms'_spins": 0.99, "shells_with_the_same_sign_of_a": "7 of 7", "same_strongest_shell": true, "mean_change_in_the_largest_principal_value_percent": 17}, "PBEsol": {"overlap_of_the_atoms'_spins": 0.94, "shells_with_the_same_sign_of_a": "7 of 7", "same_strongest_shell": true, "mean_change_in_the_largest_principal_value_percent": 9}}, "host_crystal": {"space_group": "Pc", "primitive_cell_Å": ["0.0000 5.0511 0.0000", "-0.0077 0.0000 5.0781", "5.2654 0.0000 -0.0080"], "supercell_matrix": [[-2, 1, -1], [1, -2, -1], [-1, -2, 1]], "nearest_image_Å": 12.5}, "run_times": ["a rough start in PBEsol or PBEsol+U, an HSE06 relaxation, and the couplings in HSE06 and then in the three other methods, in VASP (144 atoms): 9,866 s on 16 vCPUs (AMD EPYC)."]}